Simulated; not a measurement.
{"material": "an amorphous solid of 82.9% SiO₂, 11.5% B₂O₃, 4.3% Na₂O, 1.3% Al₂O₃ by moles", "nominal_atomic_percent": {"Al": 0.78, "B": 7.09, "Na": 2.63, "O": 64.04, "Si": 25.46}, "how_its_cells_were_made": "The learned potential PET-MAD-S 1.6 cooled 6 melts of about 99 atoms (starting temperature 4400 to 4500 K) at 120 K/ps, with its pressure corrected to DFT's, to 45% of their starting temperature, and then to 300 K in a few ps. VASP, in r²SCAN+rVV10 without spin, then relaxed each glass's atoms and volume at 0 K. Springs kept the hot anions from pairing. So fast a quench leaves more disorder than a real glass has, and the composition may really crystallise or unmix.", "cell": "Number 1 of 6. One cell's values scatter about the glass's.", "atoms_in_the_cell": {"Al": 1, "B": 7, "Na": 2, "O": 63, "Si": 25}, "structure": {"method": "A learned potential's quench, last relaxed in r²SCAN+rVV10 by our DFT code.", "cubic_cell_side_angstrom": 10.984, "positions_angstrom": {"Al": [[10.39, 2.38, 10.54]], "B": [[5.14, 8.13, 8.11], [0.58, 8.21, 6.88], [0.88, 7.34, 2.74], [1.79, 1.34, 9.93], [2.73, 7.53, 7.91], [3.46, 5.16, 3.51], [9.96, 10.26, 2.52]], "Na": [[7.44, 2.23, 10.49], [8.9, 10.0, 5.87]], "O": [[1.17, 7.96, 3.93], [4.99, 2.58, 2.45], [6.95, 0.38, 4.08], [5.96, 4.33, 6.57], [7.45, 6.62, 0.3], [1.23, 7.94, 1.57], [8.64, 10.52, 2.22], [6.66, 6.23, 4.98], [7.46, 0.23, 6.79], [0.1, 9.17, 6.0], [6.86, 4.41, 1.57], [4.11, 2.74, 7.46], [0.25, 9.17, 10.35], [0.71, 2.37, 3.49], [4.51, 2.9, 0.0], [5.88, 6.76, 2.3], [10.94, 10.38, 1.63], [10.23, 2.76, 1.27], [4.48, 5.7, 0.38], [2.48, 6.19, 7.96], [0.15, 6.19, 2.73], [2.63, 2.08, 1.73], [0.97, 2.38, 9.79], [9.29, 3.45, 9.59], [9.79, 6.32, 4.95], [3.38, 6.29, 2.71], [3.84, 8.08, 8.48], [8.46, 6.26, 2.7], [6.66, 3.73, 4.09], [7.37, 1.95, 2.01], [4.39, 5.01, 4.49], [9.33, 4.96, 7.16], [5.42, 9.67, 2.86], [5.26, 4.5, 9.12], [1.92, 10.42, 4.46], [5.5, 7.55, 6.92], [1.48, 6.83, 10.23], [8.2, 7.49, 6.63], [6.68, 8.92, 5.02], [2.71, 0.63, 6.67], [3.12, 1.76, 4.32], [10.28, 9.86, 3.8], [1.85, 8.39, 7.31], [0.31, 4.91, 8.9], [9.32, 1.6, 3.6], [5.01, 0.32, 7.91], [2.7, 4.49, 9.94], [1.55, 0.32, 10.81], [8.38, 8.69, 9.98], [4.47, 0.29, 1.01], [9.93, 0.66, 10.47], [10.75, 7.19, 7.25], [4.54, 10.64, 5.07], [2.96, 1.2, 9.24], [6.35, 9.56, 0.41], [6.06, 8.71, 8.9], [6.57, 2.36, 8.3], [8.93, 6.12, 9.26], [4.13, 8.36, 1.08], [10.04, 7.13, 0.36], [2.53, 4.19, 3.31], [7.12, 0.09, 9.44], [9.72, 4.12, 3.48]], "Si": [[4.15, 1.88, 1.23], [0.7, 9.39, 4.5], [0.52, 7.77, 0.12], [7.19, 6.01, 1.75], [4.42, 6.82, 1.57], [5.48, 3.49, 7.86], [10.26, 2.72, 2.86], [0.09, 10.65, 0.02], [3.68, 1.21, 7.83], [8.04, 0.83, 3.0], [9.69, 4.77, 8.76], [3.08, 0.36, 5.12], [5.89, 4.81, 5.05], [6.98, 9.53, 9.92], [6.75, 7.56, 5.9], [4.24, 4.41, 10.39], [2.27, 2.6, 3.23], [9.48, 6.45, 6.52], [5.03, 9.74, 1.31], [5.89, 10.16, 4.32], [8.7, 7.18, 10.44], [9.77, 5.71, 3.47], [6.47, 3.2, 2.57], [6.61, 0.71, 7.98], [1.72, 5.56, 9.25]]}}, "density": {"method": "The volume that VASP's r²SCAN+rVV10 gave after the learned potential's quench.", "known_error": "It was 4% from the measured density (root mean square) in 45 oxide glasses and dense films.", "g_per_cm3": 2.33}, "thermal_conductivity": {"method": "Calculated by the harmonic theory of Allen and Feldman, in r²SCAN+rVV10 without spin, by our plane-wave PAW DFT code. That relaxed the cell's atoms again at its volume, to 0.003 eV/Å, and found its force constants by perturbation theory, at 500 eV and Γ. They were interpolated to 4×4×4 wavevectors, with the long-ranged forces of the Born charges. A mode's diffusivity sums its couplings to the others by the heat flux, and we gave that sum's delta function a Gaussian's standard deviation of 1.6 meV, which is four spacings of the lower half of the modes. The modes have Bose–Einstein statistics, and the structure is frozen at every temperature. Anharmonicity, the long free paths of sound waves, any electrons' heat and a film's interfaces are left out.", "known_error": "It usually reads low, and it failed its check on films. For about 55 bulk oxide glasses at room temperature, it gave a median 0.8 of the measured value, and 0.65 to 1.1 for eight in ten. About a quarter of those were measured as diffusivities, which we multiplied by our own heat capacities. For 19 oxide and nitride films the median was 0.8 too, but that range was 0.5 to 1.6, and it predicted the changes between one laboratory's films no better than assuming none. In–Zn and In–Ga–Zn oxides read 0.45 to 0.75, and no oxide of Hf or Zr could be checked. Other temperatures are nearly unchecked, and the cold values can be much lower still, as Si₃N₄'s was at 100 K.", "cautions": ["Some of these results are doubtful; see the notes after them."], "at_300_k_w_per_m_k": 0.942, "along_x_y_and_z_at_300_k_w_per_m_k": [0.922, 1.0, 0.9], "by_temperature_w_per_m_k": {"100 K": 0.472, "150 K": 0.651, "200 K": 0.779, "250 K": 0.872, "300 K": 0.942, "400 K": 1.04, "500 K": 1.1, "600 K": 1.14}, "notes_on_the_results": {"cautions": ["In this cell, some interpolated modes away from Γ are imaginary, and are left out."]}}, "dielectric_response": {"method": "Perturbation theory in r²SCAN+rVV10 by our DFT code, on a shifted 2×2×2 mesh, with the ions' part from the harmonic modes at Γ. One soft mode can dominate that part in a cell.", "known_error": "These weren't themselves checked against measurements. In 356 oxide cells both constants were a median 2% above those of a method in VASP, whose static constant erred by about 25% against measured oxides. That one was 1.6 to 1.8 times too high for five of nine films with much La or Zr, and only 0.4 to 0.6 of the four highest measured constants, those of Nb₂O₅, SrTa₂O₆, LaLuO₃ and a bismuth borate.", "electronic_dielectric_constant": 2.25, "static_dielectric_constant": 4.63, "mean_born_charges_e": {"Al": 2.59, "B": 2.25, "Na": 1.12, "O": -1.62, "Si": 3.25}}, "run_times": ["r²SCAN+rVV10 relaxation, perturbation theory with a field and Allen–Feldman sums in our DFT code (98 atoms): 377 s on 16 vCPUs (AMD EPYC)."]}